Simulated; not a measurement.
{"formula": "SrTiO3", "space_group": "R-3c", "property": "point defect", "of": {"defect": "Eu on Sr's site"}, "method": {"name": "r²SCAN supercell at one k-point, searched from several starting structures in PBEsol, relaxed in VASP, given its energies by single points in our DFT code, corrected for its size, and set against HSE06's band edges", "program": "VASP 6.6.1 for the supercells' structures, with our DFT code for their energies, our DFT code for the band edges and the permittivity, and pydefect 0.10.1 for the correction", "known_error": "Levels of a 4f shell weren't checked against measurement, but in r²SCAN Eu's lay 1.1 and 2.9 eV nearer the valence band, in two crystals, than an empirical model of spectra puts them; formation energies were 0.5 eV off for Schottky and Frenkel pairs, nearly all in halides, and a like calculation of neutral oxygen vacancies was 0.8 eV off. All those tests but the oxygen vacancies' had VASP's energies for the supercells, and not our DFT code's. The cells weren't relaxed again in our DFT code, which would usually change the energies only slightly. A capture's relaxation and emission peak are more sensitive to that."}, "notes": ["Charges from +3 to −1 were calculated, in a supercell of 60 atoms whose images lie 9.6 Å apart. There, at one mean-value k-point, away from Γ, VASP relaxed 17 defect structures with PBEsol, and then, with r²SCAN, the best at each charge that the defect held. A relaxation stops, often at its first step in the second functional, once it is predicted to gain under 4 meV more in the first or 8 meV in the second, and that gain is counted. One that runs out of steps may have up to 50 meV left. The size correction (after Kumagai and Oba) uses a static permittivity taken as over 200. In our DFT code's perturbation theory with r²SCAN a polar vibration is imaginary, at 92i cm⁻¹, so the crystal has no static permittivity of its own, and that vibration is taken as real and very soft.", "Where Eu has a partly filled d or f shell, its levels are less sure, since r²SCAN misplaces such a shell. Spin–orbit coupling is left out, though it is strong in the f shell of Eu.", "The remaining notes are on the crystal's structure and ground state.", "The gap in r²SCAN is typically 20 to 30% too narrow, by our tests."], "caution": "Some of these results are doubtful; see the notes after them.", "values": {"host_band_gap_eV": 3.4, "stable_charges": [1, 0], "transition_levels": [{"charges": "+1/0", "above_valence_band_eV": 2.18, "below_conduction_band_eV": 1.22}], "formation_energy_with_fermi_level_at_valence_band_top_eV": {"+2": -2.12, "+1": -2.15, "0": 0.03, "-1": 3.77}, "formation_energy_with_fermi_level_in_mid_gap_eV": -0.45, "growth_for_these_energies": {"favours_the_defect": "most", "chemical_potentials_from_elements_at_0_K_eV": {"Eu": -4.06, "Sr": -4.0}, "in_equilibrium_with": ["solid EuTiO₃ from the Materials Project"]}, "unpaired_electrons": {"+1": 6, "0": 7}, "capture_of_a_carrier": {"charge_before": 0, "captures": "hole", "zero_phonon_line_eV": 2.18, "relaxation_energy_eV": null, "mean_phonon_energy_meV": null, "huang_rhys_factor": null, "classical_barrier_to_nonradiative_capture_eV": null, "emission_peak_if_radiative_eV": null, "emission_width_at_300_K_eV": null}}, "structure": {"cell": {"a": 5.526, "c": 13.518}, "sites": [["Sr", "6a", 0, 0, 0.25], ["Ti", "6b", 0, 0, 0], ["O", "18e", 0.4815, 0, 0.25]], "relaxed_in": "r²SCAN", "starting_structure": "a calculated one from the Open Quantum Materials Database"}, "ground_state": {"method": "r²SCAN", "program": "our DFT code", "energy_above_hull_meV_per_atom": 0, "magnetic_order": "none"}, "notes_on_the_results": {"notes": ["By its imaginary polar vibration the perfect crystal would distort at 0 K, and these numbers are for the undistorted form.", "Aligned by the mean electrostatic potential, HSE06's valence-band top lies 0.70 eV below r²SCAN's, and its conduction-band bottom 0.40 eV above r²SCAN's, whose gap is 2.31 eV with the supercell's settings. Unless it is said below, a deep level stays put while those edges move, so its depth changes by that edge's shift.", "The formation energies and levels are from single points in our DFT code with r²SCAN, at the same k-point, on the structures that VASP relaxed: the perfect cell's and the defect's at charges of +3, +2, +1, 0 and −1. The elements' energies are our DFT code's too, as the chemical potentials are. The structures, the spins, the orbitals that decide which states count and the relaxation that follows a capture are VASP's. So are r²SCAN's own gap and band edges above, and the energy by which the perfect crystal traps a carrier, which therefore compares only roughly with the energies here.", "No negative state was found to be stable in the gap (though the crossing (0/−1) lies only 0.34 eV inside the conduction band).", "At a charge of +1, with six unpaired electrons and 95% of the atoms' spin on one Eu, it has 12 O at 2.50 to 2.91 Å, where Sr had 12 O at 2.66 to 2.87 Å. At a charge of 0, with seven unpaired electrons and 94% of the atoms' spin on one Eu, it has 12 O at 2.58 to 2.92 Å, where Sr had 12 O at 2.66 to 2.87 Å.", "At a charge of 0 the defect can capture a hole from the valence-band top, which frees 2.18 eV. The energy that the atoms then give to phonons is uncertain, since before they move the captured carrier may lie partly in a band, so it isn't given, and nor is what follows from it. Any error in HSE06's gap passes into these energies. Transitions within Eu's own d or f shells weren't calculated. The hole is taken from its band's edge, though by this method it first traps itself in this crystal, by perhaps 0.20 eV, which would lower the zero-phonon line by as much.", "These numbers aren't settled, and are only for information. With the Fermi level at the valence-band top, the formation energy came out at −1.27 eV at a charge of +3.", "O₂ is taken as no richer than at 1000 K and 1 bar, and all else is at 0 K. With the Fermi level less than 2.15 eV above the valence-band top its energy is below zero, so it would form until it had pushed the Fermi level back.", "At a charge of +2 and −1, where it isn't stable, the last carriers may be the band's own, which only so small a cell holds near the defect. Each charge's spin was set by Hund's rule. Only the nearest neighbours are listed, so longer bonds may be left out. In such a compound of Ti, HSE06's gap may be too wide as well as too narrow, and the levels' depths err with it. The edges' error also passes into the formation energies of charged states, and of those with a shallow or localised carrier."]}, "run_times": {"this_property": ["Our DFT code, r²SCAN single point, 8 runs: from 6 s (10 atoms, 4×4×4 k-mesh) to 37 s (60 atoms, 1 k-point, spin-polarised, charged cell) on 4 vCPUs, summing to 3.3 min.", "Our DFT code, HSE06 single point (10 atoms, 4×4×4 k-mesh): 10 s on 16 vCPUs (AMD EPYC).", "Our DFT code, r²SCAN single point with band energies (10 atoms, 243 k-points, bands at 4 k-points): 7 s on 4 vCPUs (AMD EPYC).", "Our DFT code, r²SCAN DFPT Γ-point phonons, permittivity and Born charges with their ground state (10 atoms, 5×5×5 k-mesh, further k-points of its own for the field's response): 19 s on 16 vCPUs (AMD EPYC).", "pydefect, finite-size charge corrections, 21 runs: 2 to 4 s each on 4 vCPUs, summing to 55 s.", "Its runs, timed or not, include those on the perfect crystal, and any on an element, but not those behind its hull of competing phases."]}}